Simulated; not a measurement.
{"formula": "BiCuPtS3", "space_group": "P2_12_12_1", "property": "Seebeck coefficient against doping and temperature", "of": {"carriers": "holes"}, "method": {"name": "Boltzmann equation at a constant relaxation time, on r²SCAN's bands with spin–orbit coupling", "program": "The DFT code and BoltzTraP2 26.3.1", "known_error": "In our tests on 18 doped crystals with gaps under 1 eV in r²SCAN, it missed 76 measured coefficients by 24 μV/K in the median, and nine in ten by under 100. Our checks add no k-points between the lines that a note describes, so a value can occasionally be off by several times what they show, above all where many bands cross near an edge, as in a supercell."}, "notes": ["The undoped values hang on the gap, and the coefficient above all on the assumption that electrons and holes have the same relaxation time. At 300 K they hold only for a perfect crystal, since a real one's defects can outnumber so few carriers.", "Each mass is that of one parabolic band with as many holes and the same conductivity or Seebeck coefficient. Those are of the holes alone, and count the undoped crystal's own among them.", "The values without an axis are for grains of all orientations side by side.", "While one sign of carrier conducts, the coefficient depends on how the relaxation time changes with energy, and not on its length. The second set of values has scattering in proportion to the density of states, which in doped crystals missed measurements by more, nearly always falling short, and sometimes had the wrong sign.", "The highest power factor is sought among the dopings of 10¹⁷ to 10²¹ per cm³ that give the coefficient the carriers' own sign, and leave the Fermi level within 0.5 eV of the gap.", "Doping only moves the Fermi level in the static crystal's bands, which is crude at 10²¹ per cm³. Phonon drag and polarons are left out, and whether the crystal can be so doped or so heated isn't calculated.", "The remaining notes are on the crystal's structure and ground state.", "The ground state's band edges weren't searched for again with spin–orbit coupling, so its gap with that may be too wide. The ground state's two gaps alone don't show whether spin–orbit coupling has inverted the bands.", "r²SCAN puts Cu's and Ag's filled d levels too high, so such a compound's gap is typically 0.6 to 1.1 eV too narrow, and can close.", "With spin–orbit coupling a gap in r²SCAN is usually too narrow, unless the bands are inverted, so it needn't be nearer the real one than the gap without."], "caution": "Some of these results are doubtful; see the notes after them.", "structure": {"cell": {"a": 4.951, "b": 7.755, "c": 12.642}, "sites": [["Bi", "4a", 0.0901, 0.1191, 0.1307], ["Cu", "4a", 0.0226, 0.119, 0.4389], ["Pt", "4a", 0.0049, 0.6324, 0.7496], ["S", "4a", 0.2342, 0.6357, 0.9127], ["S", "4a", 0.2392, 0.1266, 0.9109], ["S", "4a", 0.2379, 0.3809, 0.704]], "relaxed_in": "r²SCAN", "starting_structure": "a calculated one from the Materials Project"}, "values": {"net_doping_per_cm3": [1e+18, 1e+19, 1e+20, 1e+21], "seebeck_coefficient_microvolt_per_K": {"300 K": [584, 389, 212, 84], "600 K": [53, 450, 311, 137], "900 K": [-49, 35, 308, 168]}, "seebeck_coefficient_with_scattering_by_density_of_states_microvolt_per_K": {"300 K": [469, 275, 114, 16], "600 K": [-222, 278, 215, 63], "900 K": [-190, -150, 168, 100]}, "seebeck_coefficient_by_axis_microvolt_per_K": {"a": {"300 K": [645, 450, 270, 118], "600 K": [126, 507, 360, 169], "900 K": [7, 98, 347, 191]}, "b": {"300 K": [565, 370, 191, 54], "600 K": [137, 433, 278, 103], "900 K": [17, 94, 290, 139]}, "c": {"300 K": [604, 408, 230, 101], "600 K": [-92, 439, 332, 154], "900 K": [-141, -62, 300, 182]}}, "conductivity_over_relaxation_time_1e18_per_ohm_m_s": {"300 K": [0.022, 0.22, 2.0, 15], "600 K": [0.07, 0.17, 1.5, 13], "900 K": [0.57, 0.56, 1.3, 9.9]}, "conductivity_over_relaxation_time_by_axis_1e18_per_ohm_m_s": {"a": {"300 K": [0.0088, 0.088, 0.92, 11], "600 K": [0.041, 0.11, 1.0, 10], "900 K": [0.39, 0.39, 0.98, 8.7]}, "b": {"300 K": [0.043, 0.42, 3.7, 21], "600 K": [0.094, 0.26, 2.3, 16], "900 K": [0.64, 0.65, 1.6, 11]}, "c": {"300 K": [0.016, 0.15, 1.5, 14], "600 K": [0.075, 0.15, 1.3, 12], "900 K": [0.69, 0.65, 1.2, 9.6]}}, "undoped_seebeck_coefficient_microvolt_per_K": {"300 K": -208, "600 K": -93, "900 K": -58}, "undoped_seebeck_coefficient_with_scattering_by_density_of_states_microvolt_per_K": {"300 K": -494, "600 K": -297, "900 K": -193}, "undoped_seebeck_coefficient_by_axis_microvolt_per_K": {"a": {"300 K": -248, "600 K": -33, "900 K": -3}, "b": {"300 K": -34, "600 K": -1, "900 K": 8}, "c": {"300 K": -454, "600 K": -226, "900 K": -149}}, "undoped_conductivity_over_relaxation_time_1e18_per_ohm_m_s": {"300 K": 0.00026, "600 K": 0.072, "900 K": 0.57}, "undoped_conductivity_over_relaxation_time_by_axis_1e18_per_ohm_m_s": {"a": {"300 K": 0.00011, "600 K": 0.041, "900 K": 0.39}, "b": {"300 K": 0.00041, "600 K": 0.092, "900 K": 0.64}, "c": {"300 K": 0.00027, "600 K": 0.083, "900 K": 0.7}}, "undoped_carriers_of_each_sign_per_cm3": {"300 K": 4400000000000000.0, "600 K": 1.7e+18, "900 K": 2e+19}, "fermi_level_below_the_valence_band_top_eV": {"300 K": [-0.1, -0.04, 0.03, 0.14], "600 K": [-0.24, -0.17, -0.04, 0.1], "900 K": [-0.27, -0.25, -0.14, 0.06]}, "conductivity_mass_in_electron_masses": {"300 K": [1.3, 1.3, 1.4, 1.8], "600 K": [1.8, 1.8, 1.8, 2.2], "900 K": [2.4, 2.4, 2.4, 2.8]}, "seebeck_mass_in_electron_masses": {"300 K": [2.0, 2.1, 2.3, 2.9], "600 K": [2.6, 2.6, 2.6, 2.7], "900 K": [2.5, 2.5, 2.5, 2.4]}, "highest_power_factor_over_relaxation_time_1e10_W_per_m_K2_s": {"300 K": 11, "600 K": 25, "900 K": 28}, "doping_at_that_power_factor_per_cm3": {"300 K": 4e+20, "600 K": 7e+20, "900 K": 8e+20}, "seebeck_coefficient_at_that_power_factor_microvolt_per_K": {"300 K": 122, "600 K": 164, "900 K": 183}, "gap_of_these_bands_eV": 0.47}, "ground_state": {"method": "r²SCAN", "program": "dft", "energy_above_hull_meV_per_atom": 0, "magnetic_order": "none"}, "notes_on_the_results": {"notes": ["The undoped crystal's own electrons and holes change the coefficient by 10 μV/K or more up to 10¹⁹ per cm³ at 600 K and up to 10²⁰ at 900 K, and the second set's often at heavier doping and lower temperature too. Those values, of which some even have their sign reversed, hang on the gap, and on giving electrons and holes the same relaxation time. r²SCAN usually makes a gap too narrow.", "The bands have a gap of 0.47 eV, against a gap of 0.68 eV without spin–orbit coupling.", "The sums count the calculated bands' states within 1.2 eV of the band edges, with BoltzTraP2's limit on the Fermi function's argument (fd._FD_XMAX) set to 60. For the second set, our script finds the mean squared velocity at each energy in bins of 0.005 meV, on up to eight randomly shifted k-meshes.", "BoltzTraP2 interpolated the bands from 322 k-points that symmetry leaves distinct, and misses further points near the edges by about 4 meV. The crystal's lattice planes lie up to 12.6 Å apart, so each k-point near a band edge was put on a line of 12 across the zone, at right angles to those planes. As a check, the sums were repeated with lines of half as many, and with a Fourier series that is smoother from one line to the next, each time with other random shifts. That changes the given tables of Seebeck coefficients and conductivities by 4% or less, with a coefficient's size taken as at least 86 μV/K and at most 500."]}, "run_times": {"this_property": ["r²SCAN+SOC single point with band energies, 3 runs (24 atoms, 40 k-points): from 81 s (bands at 28 k-points) to 3.1 min (bands at 91 k-points) on 16 vCPUs (Intel Xeon), summing to 6.2 min.", "r²SCAN+SOC single point with band energies, 2 runs (24 atoms, 40 k-points): 2.8 min (bands at 103 k-points) and 6.8 min (bands at 104 k-points) on 16 vCPUs (Intel Xeon).", "BoltzTraP2, band interpolation and Boltzmann transport, 3 runs (24 atoms, 36 bands): from 16 s (223 irreducible k-points) to 18 s (322 irreducible k-points) on 4 vCPUs (AMD EPYC), summing to 51 s.", "Together these used 4.3 vCPU-hours."]}}